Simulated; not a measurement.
{"formula": "SrLaGa3", "space_group": "Cmcm", "property": "orbital make-up of the electronic states", "method": {"name": "r²SCAN, with Löwdin's projections of the states", "program": "our DFT code", "known_error": "In our tests on 61 crystals, our DFT code and VASP agreed within 0.05 eV on a centre and 1 point on a share nine times in ten, but another choice of orbitals often changes a share by 10 to 60% of itself, and typically moves a centre by 0.1 eV, or by 0.3 for an early metal's d and 0.7 for a metal's p."}, "notes": ["Our DFT code projects the states on free atoms' orbitals, made orthogonal by Löwdin's method, and our own script averages over energy, so counts and shares are approximate.", "A shell's centre is the mean energy of the middle 80% of its filled states, over all its element's atoms, and its marks are the means around their 10% and 90% points. Its count includes its share of the bonds, so a formally empty shell has one too.", "Energies are from the Fermi level, and states are counted down to −12 eV, or −17 for La 5d, Ga 4s and Ga 4p. A shell may have gaps between its marks, so its centre is a mean and needn't be a level. Weight in a distant band can pull a mark far out, and the centre too.", "Densities of states are of both spins, and are converged to about 5%, except beside narrow peaks and in dips. Those at the Fermi level are averaged over about 0.1 eV, so beside a steep edge they take in its tail.", "The rest of the states lies in shells that aren't named, such as most elements' outer s, or in no orbital, as between the atoms. Most metals' empty p shells aren't projected on, so their neighbours' counts and shares take in part of that weight.", "The empty d shell of Sr is projected on for the shares, and not for the counts.", "The d shells of Sr and La are wide enough to take in part of the neighbours' states, so their weight in the filled states and at the Fermi level can be too high.", "The f shell of La is empty in the free atom, so its count is mixed in from other states, and its weight in the filled states and at the Fermi level depends much on the projection."], "values": {"filled_shells": {"La 5d": {"electrons_per_atom": 1.9, "centre_eV": -1.71, "lower_mark_eV": -6.5, "upper_mark_eV": -0.2}, "La 4f": {"electrons_per_atom": 0.1, "centre_eV": -1.33, "lower_mark_eV": -4.7, "upper_mark_eV": -0.2}, "Ga 4s": {"electrons_per_atom": 1.1, "centre_eV": -6.25, "lower_mark_eV": -8.3, "upper_mark_eV": -2.8}, "Ga 4p": {"electrons_per_atom": 2.4, "centre_eV": -1.9, "lower_mark_eV": -6.1, "upper_mark_eV": -0.4}}, "states_at_the_fermi_level_per_eV_per_atom": 0.51, "mean_states_per_eV_per_atom_in_ranges_from_the_fermi_level": {"−1.5 to 0 eV": 0.74, "−0.3 to 0 eV": 0.58, "0 to 0.3 eV": 0.47, "0 to 1.5 eV": 0.48}, "shares_at_the_fermi_level_percent": {"Ga 4p": 41, "La 5d": 34, "Sr 4d": 18, "La 4f": 3, "Ga 4s": 1, "the rest": 3}, "states_at_the_fermi_level_per_eV_per_atom_of_its_element": {"Sr 4d": 0.46, "La 5d": 0.88, "La 4f": 0.065, "Ga 4s": 0.01, "Ga 4p": 0.35}}, "structure": {"cell": {"a": 4.526, "b": 27.284, "c": 4.322}, "sites": [["Sr", "4c", 0, 0.201, 0.25], ["La", "4c", 0, 0.9323, 0.25], ["Ga", "4c", 0, 0.3371, 0.25], ["Ga", "4c", 0, 0.523, 0.25], ["Ga", "4c", 0, 0.6138, 0.25]], "relaxed_in": "r²SCAN", "starting_structure": "a calculated one from the Alexandria database"}, "ground_state": {"method": "r²SCAN", "program": "our DFT code", "energy_above_hull_meV_per_atom": 11, "magnetic_order": "none"}, "notes_on_the_results": {"notes": ["Within 1.5 eV of the Fermi level the density of states, per eV and atom and averaged over about 0.1 eV, is highest (1.08) at −0.75 eV. It stays above half of that from −1.53 to −0.03 eV, which reaches beyond those 1.5 eV. Within 1.5 eV of the Fermi level it is lowest (0.28) at +0.70 eV."]}, "run_times": {"this_property": ["Our DFT code, r²SCAN single point with density of states, 2 runs (10 atoms, 8×8×8 k-mesh, 15×15×15 k-mesh for the density of states): 70 to 76 s each on 16 vCPUs (AMD EPYC).", "Of these, the runs added for the analysis of the shells (methods run: r²SCAN) used 19 vCPU-minutes.", "Of these, the runs added for the analysis of the Fermi level (methods run: r²SCAN) used 20 vCPU-minutes.", "A calculation may also rest on runs that weren't added for it."]}}